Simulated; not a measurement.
{"formula": "BaB5O7F3", "space_group": "Cmc2_1", "property": "piezoelectric response", "method": {"name": "r²SCAN, from the Berry phases and stresses of strained cells, the Born charges and the vibrations at Γ, at 0 K", "program": "dft", "known_error": "In our tests of r²SCAN on three crystals like wurtzite, d₃₃ was 2 to 20% from the measured one, and a soft crystal's coefficients, or those whose electrons' and atoms' parts largely cancel, can be much further off."}, "notes": ["The coefficients are the independent ones of one domain, in Voigt's notation, with x along a and y in the plane of a and b. e is for a held strain, and d for a free crystal. Both change sign in the inverted crystal.", "The remaining notes are on the crystal's structure and ground state.", "The gap in r²SCAN is typically 20 to 30% too narrow, by our tests."], "caution": "Some of these results are doubtful; see the notes after them.", "structure": {"cell": {"a": 10.194, "b": 9.026, "c": 8.27}, "sites": [["Ba", "4a", 0, 0.2527, 0], ["B", "4a", 0, 0.327, 0.3905], ["B", "8b", 0.1356, 0.1524, 0.5814], ["B", "8b", 0.2294, 0.2633, 0.3262], ["O", "4a", 0, 0.1995, 0.5112], ["O", "8b", 0.1129, 0.3245, 0.2845], ["O", "8b", 0.1579, 0.2224, 0.7368], ["O", "8b", 0.2388, 0.1867, 0.4683], ["F", "4a", 0, 0.4579, 0.4841], ["F", "8b", 0.1301, -0.0032, 0.6017]], "relaxed_in": "r²SCAN", "starting_structure": "a guess, made by putting other elements into another crystal's structure, and relaxing or resizing it with learned potentials"}, "values": {"largest_longitudinal_e_C_per_m2": 0.32, "largest_longitudinal_d_pC_per_N": null, "largest_shear_d_pC_per_N": 8.8, "size_of_hydrostatic_d_pC_per_N": null, "largest_longitudinal_g_mV_m_per_N": 159, "largest_thickness_coupling_k2_percent": null, "largest_shear_thickness_coupling_k2_percent": null, "largest_clamped_film_e31f_C_per_m2": 0.24, "largest_harvesting_figure_GPa": 1.2, "e_C_per_m2": {"e15": 0.03, "e24": 0.06, "e31": -0.04, "e32": 0.23, "e33": 0.32}, "d_pC_per_N": null, "elastic_constants_GPa": {"C11": 183, "C12": 3.6, "C13": 13.7, "C22": 59.6, "C23": 3.9, "C33": 47.4, "C44": 7.0, "C55": 89.6, "C66": 5.6}}, "ground_state": {"method": "r²SCAN", "program": "dft", "energy_above_hull_meV_per_atom": 2, "magnetic_order": "none"}, "notes_on_the_results": {"notes": ["Strain coefficients, for a free crystal, as calculated but too unsure to count: d₁₅ = 0.4, d₂₄ = 8.8, d₃₁ = −0.8, d₃₂ = 3.5 and d₃₃ = 6.7 pC/N.", "The longitudinal e is largest in size along c, at +0.32 C/m². Of that, −0.23 comes from the electrons with the atoms held, and +0.55 from the atoms' shifts.", "The coupling k² of a plate's longitudinal thickness vibration is too unsure to count as a result, since a strain or a vibration is so soft that a small error in its stiffness would change it by more than a quarter. A shear thickness vibration's k² is too unsure to count as a result, since a small error in the forces would change it by more than a quarter.", "In a film that its substrate holds in the plane, the transverse coefficient e₃₁,f, which is the charge on its faces for a stretch in the plane, is up to 0.24 C/m² in size, with the film's normal along (x, y, z) = (0.69, 0.00, 0.73). With that normal, e₃₁,f is +0.24 C/m² for a stretch along (x, y, z) = (0.73, 0.00, −0.69), against +0.16 for one across that. Of the +0.24, −0.27 comes from the electrons with the atoms held, and +0.51 from the atoms' shifts. The harvesting figure e₃₁,f²/ε is up to 1.2 GPa, with the normal along (x, y, z) = (0.69, 0.00, 0.73), where the film's relative permittivity is 5.1.", "The strain coefficients d are too unsure to count one by one, since together they would change by more than a quarter with C₁₁, C₂₂, … C₆₆ each 1 GPa stiffer and the vibrations stiffer by their likely error. Most of that change comes from the vibrations, the lowest of which is at 35 cm⁻¹. So stiffened, the largest longitudinal d would be 5.1 pC/N. A plate's largest voltage coefficient g is less sensitive, and is 159 mV m/N in size, with the field along (x, y, z) = (0.00, 0.61, 0.79). The largest shear coefficient is less sensitive, and is 8.8 pC/N in size, with the field along b. The hydrostatic coefficient is too unsure to count as a result, since a small error in the forces would change it by more than a quarter. For a field along the polar axis, in whichever sense gives the larger result, the least of the three principal strain coefficients is −0.8 pC/N. That is no further from zero than its error of 0.8 pC/N, so its sign isn't settled.", "Those oversensitive figures came out as follows: the longitudinal k² 4.7%, the shear k² 4.1%, the largest longitudinal d 7.0 pC/N and the hydrostatic coefficient 9.3 pC/N."]}, "run_times": {"this_property": ["r²SCAN DFPT Γ-point phonons, permittivity and Born charges with their ground state (32 atoms, 32 k-points, further k-points of its own for the field's response): 84 s on 16 vCPUs (AMD EPYC).", "r²SCAN single point with Berry-phase polarisation (32 atoms, 48 k-points): 22 s on 4 vCPUs (AMD EPYC).", "r²SCAN single point with Berry-phase polarisation, 6 runs (32 atoms, 48 k-points): 9 to 12 s each on 16 vCPUs (AMD EPYC), summing to 62 s.", "Together these used 40 vCPU-minutes."]}}